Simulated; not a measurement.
{"formula": "BaSrTi2O6", "space_group": "I4mm", "property": "spontaneous polarisation and its reversal", "method": {"name": "r²SCAN, by the Berry phase along a path from a relaxed non-polar structure, at 0 K", "program": "The DFT code, with our own scripts for that structure, the path, the branch and the barrier", "known_error": "In our tests on 22 ferroelectric phases, the polarisation at 0 K was typically 28% from the one measured at finite temperature and usually too high, by half or more in all five with barriers under 5 meV per atom. At worst it was 6.6 times the measured one in SrBi₂Ta₂O₉ and 3.5 times in Sn₂P₂S₆, or 1.9 and 2.3 times other published values, which we took up only after seeing those misses. No measurement tests the barrier or the field."}, "notes": ["The polarisation is the change from the reference, a non-polar structure halfway to the reversed crystal, on the one branch that the Berry phase follows over 5 points of a path from there to the crystal, which are interpolated and not relaxed. It is the charge that this route carries, and one that moves other atoms, or turns whole molecules, can give another size or the opposite sign.", "The reference was relaxed with its symmetry held, and is given with its own axes, origin and order of sites.", "The shifts of the crystal's sites run from the reference to the crystal, and are measured from the mean of the O atoms.", "The reference is the top of the path. Another route could be easier.", "The ideal field comes from the path's steepest slope of the energy against the polarisation, with the whole crystal turning over at once. Real crystals switch at far lower fields, by moving the walls between domains, if they don't break down first.", "Of three far references that were found, DFT was given only the one that a learned potential, PET-OMat, chose after relaxing each itself. No value here is the potential's.", "The remaining notes are on the crystal's structure and ground state.", "The gap in r²SCAN is typically 20 to 30% too narrow, by our tests."], "caution": "Some of these results are doubtful; see the notes after them.", "structure": {"cell": {"a": 5.574, "c": 8.021}, "sites": [["Ba", "2a", 0, 0, 0], ["Sr", "2a", 0, 0, 0.4944], ["Ti", "4b", 0, 0.5, 0.2428], ["O", "4b", 0, 0.5, 0.0125], ["O", "8c", 0.2489, 0.2489, 0.2593]], "relaxed_in": "r²SCAN", "starting_structure": "an ordered model of a disordered alloy, made by putting other elements into a structure from the Materials Project or the Crystallography Open Database and relaxing it with the learned potential PET-OMat"}, "values": {"spontaneous_polarisation_μC_per_cm2": 32.4, "switching_barrier_upper_bound_meV_per_atom": 2.1, "polar_well_depth_upper_bound_meV_per_atom": 2.1, "ideal_switching_field_upper_bound_MV_per_cm": 1.3, "its_components_along_the_axes_μC_per_cm2": {"c": -32.4}, "quanta_between_branches_μC_per_cm2": {"c": 103}, "shifts_along_the_polarisation_Å": {"Ba": 0.08, "Sr": 0.13, "Ti": 0.14, "O1": -0.02, "O2": 0.01}, "reference_band_gap_eV": 2.21, "reference_energy_above_the_crystal_meV_per_atom": 2.1, "reference_structure": {"space_group": "Fm-3m", "cell": {"a": 7.905}, "sites": [["Ba", "4a", 0, 0, 0], ["Sr", "4b", 0.5, 0.5, 0.5], ["Ti", "8c", 0.25, 0.25, 0.25], ["O", "24d", 0, 0.25, 0.25]]}}, "ground_state": {"method": "r²SCAN", "program": "dft", "energy_above_hull_meV_per_atom": 10, "magnetic_order": "none"}, "notes_on_the_results": {"notes": ["The path has a gap at every point that was calculated.", "The search went on to far references, which take a large shear, or a shift of over 1.2 Å for some atom or 0.56 Å as a root mean square. Their paths' values are printed only for comparison, since a real crystal may well not switch by so long a route.", "A far one, in space group I4/mmm, lies 981 meV per atom above the crystal. Its unrelaxed path's barrier is 981 meV per atom, and it carries 70.7 μC/cm²."]}, "run_times": {"this_property": ["r²SCAN relaxation, 3 runs (10 atoms): from 6 s (75 k-points, 6 steps) to 8 s (75 k-points, 7 steps) on 4 vCPUs (AMD EPYC), summing to 20 s.", "r²SCAN single point, 2 runs (10 atoms): 5 s (7×7×7 k-mesh) and 7 s (256 k-points) on 4 vCPUs (AMD EPYC).", "r²SCAN single point with band energies, 4 runs (10 atoms): from 4 s (4×4×4 k-mesh, bands at 2 k-points) to 10 s (192 k-points, bands at 12 k-points) on 4 vCPUs (AMD EPYC), summing to 30 s.", "r²SCAN single point with Berry-phase polarisation, 16 runs (10 atoms): from 12 s (6×6×6 k-mesh) to 68 s (9×9×9 k-mesh) on 4 vCPUs (AMD EPYC), summing to 11 min.", "The learned potential PET-OMat, screening of polarisation-switching paths (10 atoms, 3 paths): 20 s on 4 vCPUs (AMD EPYC).", "Together these used 51 vCPU-minutes."]}}